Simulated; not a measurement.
{"formula": "KVTeO5", "space_group": "P2_1/c", "property": "relaxed structure and formation energy", "method": {"name": "r²SCAN", "program": "dft", "known_error": "On oxides and halides in our tests, it missed measured formation enthalpies by 0.07 eV per atom and volumes by 1% on average. Its competing phases and elements may have used any of our builds. Put on one zero, their energies agreed within 0.13 meV per atom in nine of ten, but about one magnetic run in fifty ended in another state."}, "notes": ["A learned potential took the relaxation's first steps, and DFT finished it. No distortion of lower symmetry was looked for, except any that an order of spins or orbitals brings, so the crystal may be unstable against one.", "The values with spin–orbit coupling rest on a further run, with no atom moved. All the others leave it out.", "The hull is built from a list of measured and predicted phases of these elements, in the same method. Most of those were relaxed by a learned potential and then loosely by DFT, which in a few left the potential's cell as it was.", "In our tests the cohesive energies of 22 transition metals missed by 0.4 eV per atom on average, and a compound carries its elements' errors in proportion.", "A label such as O1 counts that element's sites, in the structure's order.", "The formation energy is relative to bcc K, bcc V, trigonal Te and O₂ molecules.", "Our list of phases has no other structure of this formula, so none was compared.", "In a chromate or an alkali metal's vanadate, the gap in r²SCAN can be too wide, as four were by 15 to 23% in our tests."], "values": {"formation_energy_eV_per_atom": -2.004, "energy_above_hull_meV_per_atom": 0, "cohesive_energy_eV_per_atom": 4.75, "band_gap_eV": 3.53, "gap_is_direct": true, "least_direct_gap_eV": 3.53, "density_g_per_cm3": 4.01, "volume_Å3_per_atom": 15.39, "magnetic_order": "none", "formation_energy_with_spin_orbit_eV_per_atom": -1.997, "band_gap_with_spin_orbit_eV": 3.52, "least_direct_gap_with_spin_orbit_eV": 3.52, "dimensions_of_bonding": 3, "is_polar": false, "nearest_neighbours_Å": {"V–O": 1.63, "Te–O": 1.89, "K–O": 2.64}, "neighbours": {"K": "9 O (8 at 2.64 to 3.02 and 1 at 3.47 Å) and 1 V at 3.41 Å [1 more O at 4.08 Å]", "V": "4 O at 1.63 to 1.84 Å [VO₄ tetrahedron, uneven bonds]", "Te": "4 O at 1.89 to 2.22 Å", "O1": "2 Te at 1.89 and 2.22 Å (104° apart) and 2 K at 2.77 and 2.78 Å", "O2": "1 V at 1.65 Å and 2 K at 2.74 and 3.02 Å", "O3": "1 V at 1.84 Å, 1 Te at 1.93 Å (V–O–Te 129°) and 2 K at 2.83 and 3.47 Å", "O4": "1 V at 1.79 Å, 1 Te at 2.04 Å (V–O–Te 138°) and 1 K at 2.97 Å", "O5": "1 V at 1.63 Å and 2 K at 2.64 and 2.68 Å"}, "shortest_distances_of_other_pairs_Å": {"K–K": 3.73, "K–Te": 3.81, "V–V": 3.9}, "lowest_mixture_of_other_formulas": [{"formula": "KVO3", "space_group": "Pbcm", "share_of_atoms": 0.625, "formation_energy_eV_per_atom": -2.543, "structure_is_from": "the Materials Project"}, {"formula": "TeO2", "space_group": "P4_32_12", "share_of_atoms": 0.375, "formation_energy_eV_per_atom": -1.056, "structure_is_from": "the Materials Project"}], "energy_above_that_mixture_meV_per_atom": -19}, "measured": ["Measured at an unlisted temperature: a = 6.387 Å, b = 11.615 Å, c = 6.884 Å and β = 105.10° (Rozier et al., Acta Crystallographica C, 2002; COD 2012917). The relaxed volume is 0.1% smaller. In the measured cell, the relaxed fractional coordinates put every atom within 0.06 Å of its measured place.", "Measured: volume 15.41 Å³/atom (293 K, diffraction)."], "structure": {"cell": {"a": 6.38, "b": 11.626, "c": 6.906, "beta": 105.91}, "sites": [["K", "4e", 0.1795, 0.1894, 0.164], ["V", "4e", 0.3417, 0.6211, 0.5957], ["Te", "4e", 0.2372, 0.5556, 0.0999], ["O", "4e", 0.1175, 0.0893, 0.5089], ["O", "4e", 0.1647, 0.6986, 0.6746], ["O", "4e", 0.19, 0.5485, 0.3635], ["O", "4e", 0.4634, 0.5159, 0.7819], ["O", "4e", 0.475, 0.2049, 0.9534]], "relaxed_in": "r²SCAN", "before_relaxation": {"source": "a measured one from the Crystallography Open Database", "space_group": "P2_1/c", "cell": {"a": 6.387, "b": 11.615, "c": 6.884, "beta": 105.1}, "sites": [["K", "4e", 0.1788, 0.1894, 0.1649], ["V", "4e", 0.3392, 0.6203, 0.5958], ["Te", "4e", 0.2425, 0.5518, 0.1008], ["O", "4e", 0.1208, 0.0907, 0.51], ["O", "4e", 0.1618, 0.6958, 0.6764], ["O", "4e", 0.19, 0.5468, 0.3628], ["O", "4e", 0.4607, 0.515, 0.7839], ["O", "4e", 0.4814, 0.207, 0.9537]]}}, "notes_on_the_results": {"notes": ["Its formula gives only the ratio of its atoms. Judged by their distances, some form Te2O6 groups.", "Through its 4 O, V shares corners with 2 Te. Through its 4 O, Te shares an edge with 1 Te, and corners with 2 V. That count leaves out K.", "The relaxed crystal is itself among the listed phases, one from the Materials Project, and the Materials Project or the COD lists a sample in its space group.", "No moments survive from a start with parallel spins.", "The band gap is direct, at a point near k = (0, 0, 0.47). The valence bands are as high at the zone-boundary point k = (0, 0.5, 0.5), to within 0.01 eV. Here k is in the reciprocal axes of the conventional cell."]}, "run_times": {"relaxation_and_ground_state": ["The learned potential PET-OMat, first guess at the structure, which DFT may not use (32 atoms): 9 s on 4 vCPUs (Intel Xeon).", "r²SCAN single point, 2 runs (32 atoms): 10 s (18 k-points, spin-polarised) and 15 s (90 k-points) on 16 vCPUs (AMD EPYC).", "r²SCAN single point (32 atoms, 12 k-points): 15 s on 4 vCPUs (AMD EPYC).", "r²SCAN relaxation (32 atoms, 18 k-points, 10 steps): 21 s on 16 vCPUs (AMD EPYC).", "r²SCAN single point with band energies, 3 runs (32 atoms, 18 k-points): from 10 s (bands at 10 k-points) to 27 s (bands at 78 k-points) on 16 vCPUs (AMD EPYC), summing to 48 s.", "r²SCAN+SOC single point with band energies (32 atoms, 12 k-points, bands at 15 k-points): 27 s on 16 vCPUs (AMD EPYC).", "Together these used 34 vCPU-minutes."]}}